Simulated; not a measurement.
{"formula": "Mg2SiO4", "space_group": "Cmc2_1", "property": "relaxed structure and formation energy", "method": {"name": "r²SCAN", "program": "dft", "known_error": "On oxides and halides in our tests, it missed measured formation enthalpies by 0.07 eV per atom and volumes by 1% on average. Its competing phases and elements may have used one too. Put on one zero, their energies agreed within 0.13 meV per atom in nine of ten, but about one magnetic run in fifty ended in another state."}, "notes": ["A learned potential took the relaxation's first steps, and DFT finished it. No distortion of lower symmetry was looked for, except any that an order of spins or orbitals brings, so the crystal may be unstable against one.", "The hull is built from a list of measured and predicted phases of these elements, in the same method. Most of those were relaxed by a learned potential and then loosely by DFT, which in a few left the potential's cell as it was.", "A label such as Mg1 counts that element's sites, in the structure's order.", "The formation energy is relative to hcp Mg, diamond Si and O₂ molecules.", "The gap in r²SCAN is typically 20 to 30% too narrow, by our tests."], "values": {"formation_energy_eV_per_atom": -2.871, "energy_above_hull_meV_per_atom": 208, "cohesive_energy_eV_per_atom": 5.65, "band_gap_eV": 5.75, "gap_is_direct": true, "least_direct_gap_eV": 5.75, "density_g_per_cm3": 3.85, "volume_Å3_per_atom": 8.67, "magnetic_order": "none", "dimensions_of_bonding": 3, "is_polar": true, "nearest_neighbours_Å": {"Si–O": 1.71, "Mg–O": 2.0}, "neighbours": {"Mg1": "8 O at 2.01 to 2.56 Å", "Mg2": "6 O (1 at 2.00, 2 at 2.03 and 3 at 2.09 Å) [MgO₆ octahedron, angles 75 to 102°]", "Si": "6 O at 1.71 to 1.88 Å [SiO₆ octahedron, angles 84 to 97°]", "O1": "2 Si at 1.88 Å (95° apart) and 4 Mg (2 at 2.09, 1 at 2.55 and 1 at 2.56 Å)", "O2": "2 Si at 1.84 Å (97° apart) and 3 Mg (1 at 2.09 and 2 at 2.33 Å)", "O3": "1 Si at 1.77 Å and 4 Mg (2 at 2.03 and 2 at 2.12 Å)", "O4": "1 Si at 1.71 Å and 3 Mg (1 at 2.00 and 2 at 2.01 Å)"}, "shortest_distances_of_other_pairs_Å": {"Mg–Mg": 2.76, "Si–Si": 2.76, "Mg–Si": 2.84}, "lowest_mixture_of_other_formulas": [{"formula": "Mg14Si5O24", "space_group": "Pbam", "share_of_atoms": 0.682, "formation_energy_eV_per_atom": -3.043}, {"formula": "MgSiO3", "space_group": "P2_1/c", "share_of_atoms": 0.318, "formation_energy_eV_per_atom": -3.069, "structure_is_from": "the Materials Project"}], "energy_above_that_mixture_meV_per_atom": 180}, "measured": ["Measured on Mg2SiO4 (forsterite, Pnma): band gap 8.8 eV (298 K, approximate value).", "Measured on Mg2SiO4 (forsterite, Pnma): band gap 8.7 eV (300 K, normal-incidence specular reflectance).", "Measured on Mg2SiO4 (forsterite, Pnma): band gap 7.8 eV.", "Measured on Mg2SiO4 (olivine, Pnma): density 3.224 g/cm³ (single crystal, 298 K, bulk density of crystal).", "Measured on Mg2SiO4 (forsterite, Pnma): density 3.2 g/cm³ (specific gravity).", "Measured on Mg2SiO4 (olivine, Pnma): density 3.22 g/cm³.", "Measured on Mg2SiO4 (Pnma): formation enthalpy -3.2189 eV/atom (298 K).", "Measured on Mg2SiO4 (orthorhombic, Pnma): formation enthalpy -2172 kJ/mol (298 K).", "Measured on Mg2SiO4 (forsterite, Pnma): formation enthalpy -512.9 kcal/mol (298 K).", "Measured on Mg2SiO4 (forsterite, Pnma): optical gap 7.5 eV (single crystal, onset of absorption, possibly excitonic, band gap may be higher, optical transmission).", "Measured on Mg2SiO4 (Pnma): volume 10.37 Å³/atom (diffraction).", "Measured on Mg2SiO4 (Pnma): volume 10.34 Å³/atom (diffraction)."], "structure": {"cell": {"a": 2.765, "b": 9.376, "c": 9.366}, "sites": [["Mg", "4a", 0, 0.1091, 0], ["Mg", "4a", 0, 0.3613, 0.169], ["Si", "4a", 0, 0.373, 0.8143], ["O", "4a", 0, 0.0061, 0.253], ["O", "4a", 0, 0.2477, 0.361], ["O", "4a", 0, 0.2946, 0.642], ["O", "4a", 0, 0.4548, 0.9776]], "relaxed_in": "r²SCAN", "before_relaxation": {"source": "a calculated one from the Materials Project", "space_group": "Cmc2_1", "cell": {"a": 2.8, "b": 9.506, "c": 9.471}, "sites": [["Mg", "4a", 0, 0.1078, 0], ["Mg", "4a", 0, 0.3603, 0.1688], ["Si", "4a", 0, 0.3735, 0.814], ["O", "4a", 0, 0.0053, 0.2531], ["O", "4a", 0, 0.2467, 0.3603], ["O", "4a", 0, 0.2957, 0.6416], ["O", "4a", 0, 0.4548, 0.9775]]}}, "notes_on_the_results": {"notes": ["Through its 8 O, Mg1 shares faces with 2 Mg, edges with 5 Mg and 5 Si, and corners with 4 Mg and 2 Si. Through its 6 O, Mg2 shares edges with 7 Mg and 3 Si, and corners with 2 Mg (Mg–O–Mg 146°) and 3 Si. Through its 6 O, Si shares edges with 8 Mg and 2 Si, and corners with 5 Mg.", "The crystal lies 208 meV per atom above another structure of this formula, a measured one (COD 9014297) in space group Pnma. That structure has a formation energy of −3.079 eV per atom and 10.3 Å³ per atom, and is listed with 28 atoms in its primitive cell. On its own mesh of k-points, that structure's gap is 5.7 eV in r²SCAN.", "No moments survive from a start with parallel spins.", "The band gap is direct, at Γ."]}, "run_times": {"relaxation_and_ground_state": ["r²SCAN single point, 2 runs (14 atoms): 15 s (80 k-points, spin-polarised) and 20 s (324 k-points) on 4 vCPUs (AMD EPYC).", "r²SCAN relaxation (14 atoms, 80 k-points, 5 steps): 13 s on 4 vCPUs (AMD EPYC).", "r²SCAN single point with band energies, 2 runs (14 atoms, 80 k-points): 10 s (bands at 4 k-points) and 23 s (bands at 118 k-points) on 4 vCPUs (AMD EPYC).", "Together these used 5.4 vCPU-minutes."]}}